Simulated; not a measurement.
{"step": "HCN* → CN* + H*", "face": "Mo₃Si(110)", "about": "Part of a network of reactions for the thermal atomic layer deposition of Mo3Si on itself. The slab was cut from the crystal at rev-vdW-DF2's lattice (a = 4.891 Å), and is 6.7 Å thick, with its lowest 44% of atoms held and Si outermost. In rev-vdW-DF2 it had the lowest surface energy of 15 endings of 5 low-index faces that aren't polar, each in its smallest cell, at chemical potentials midway between those of the film's equilibria with its two neighbouring solids. In rev-vdW-DF2's tests of this slab with Cl, CO and an adatom, a finer k-mesh than the energies' moved an energy of adsorption by up to 0.008 eV (0.5%), a wider cell (where the site was the same) by 0.005 eV (0.3%), and more held layers by 0.05 eV (3.1%), where the percentages are of those energies' mean size.", "method": "Plane-wave PAW DFT in our DFT code. rev-vdW-DF2 made the structures and vibrations, from starts that learned potentials proposed, and r²SCAN+rVV10, optB88-vdW and RPBE are single points on those structures. optB88-vdW is close kin to rev-vdW-DF2, so their agreement shows little, and RPBE has no dispersion, so it binds large fragments too weakly. A star marks what is adsorbed. Each fragment is alone in its cell on a clean face, where a film that grows is crowded and rough. Energies are electronic, with no zero-point energy unless they say so. The slab is Mo48Si24, with its lowest 32 atoms held, in a cell of 1.35 nm² by 22.5 Å, with a dipole correction. Its k-mesh is 2×2 shifted for structures and 3×3 shifted for energies, which are extrapolated from a Gaussian smearing of 0.2 eV. Each energy had a search for lower electronic states. rev-vdW-DF2's also tested for a magnet, and the other methods have spin only where it found one. Wavenumbers are with the slab held still, so by the reduced mass the stretch of a bond to one of its atoms is too low, by up to about half where that atom is much the lighter. Reactants and products are each at their lowest found, and apart, from runs that aren't among those timed here. Free molecules and solids were relaxed in rev-vdW-DF2 too, in cells and meshes of their own, and each method has one cutoff for them and the slab. Atoms count as bonded within 1.22 times the sum of their covalent radii plus 0.1 Å, and hollows of different stacking aren't told apart.", "search": "The learned potential PET-MAD began 18 scans and 40 guesses with the bonds half made, and refined the lowest, which it also tried at 24 other places. Another learned potential climbed from 32 copies of the lowest tops. DFT tried 4 of the lowest paths, and a lower one may exist. Moves between sites and conformers are taken to be faster than the step. One calculator jumped between all these structures, which is the likely cause of any warning on its trajectory's energy.", "known_errors": ["Against 15 barriers of small molecules on Ru, Rh, Ir and NiAl, derived from measurements (three are those of functionals that match molecular beams, one of them RPBE), the mean absolute error was 0.41 eV (46% of the mean size) in rev-vdW-DF2, 0.50 (55%) in r²SCAN+rVV10, 0.35 (39%) in optB88-vdW and 0.16 (18%) in RPBE. On average rev-vdW-DF2 put the 7 from the gas 0.56 eV (77%) too low, the 5 splittings on the surface 0.29 eV (31%) too low and the 3 recombinations 0.28 eV (22%) too high. In rev-vdW-DF2, 29 differences between them of over 0.2 eV (0.87 on average) were 58% off, and 86% had the right sign. So rev-vdW-DF2 missed our pass mark (0.2 eV and 25%, with differences under 50% off and 85% right in sign). RPBE met it. Trends between faces are barely tested. No measured case had a halogen, a precursor or a large ligand, or was on Mo or a silicide.", "A random 162 steps were searched again on PET-MAD alone, about three times as hard and from another seed. In rev-vdW-DF2 its top was over 0.1 eV lower (about 14% of a typical barrier) in 24, and that much higher in 11. Only 10 of the lower ones were converged saddles that lead to the products, and those were at most 0.5 eV lower.", "As a test of the program alone, VASP made r²SCAN+rVV10 single points on the same structures for 1099 steps of smaller fragments without spin. Its barriers differed from our DFT code's by a mean 0.004 eV (0.6% of their mean size), and by at most 0.03."], "outcome": "The top is a saddle that was converged on DFT's forces, with a negative curvature along its mode. DFT relaxations from its two sides gave the structures before and after it. Those could stop at 0.05 eV/Å, so either may be a shelf and no true minimum.", "top_above_the_reactants_eV": {"rev-vdW-DF2": 0.99, "r²SCAN+rVV10": 1.07, "optB88-vdW": 0.95, "RPBE": 0.78, "range": "0.29 eV, 31% of their mean size (0.12 eV without RPBE)"}, "top_above_the_free_molecule_eV": {"rev-vdW-DF2": -0.55, "r²SCAN+rVV10": -0.52, "optB88-vdW": -0.49, "RPBE": 0.11, "range": "0.66 eV, 158% of their mean size (0.06 eV without RPBE)", "signs": "differ, but only by RPBE's"}, "reaction_energy_eV": {"rev-vdW-DF2": 0.75, "r²SCAN+rVV10": 0.73, "optB88-vdW": 0.78, "RPBE": 0.63, "range": "0.15 eV, 21% of their mean size (0.05 eV without RPBE)", "signs": "agree"}, "rates": {"about": "By transition-state theory, at kT/h over the highest in free energy of the top and the two sides, with no tunnelling, diffusion or count of equivalent paths. Where two fragments meet, a constant is per site, and is to be multiplied by both coverages. The adsorbate's atoms vibrate harmonically on a rigid slab, with imaginary modes and those under 50 cm⁻¹ raised to that, which understates the entropy of what is loosely bound.", "°C": [200, 300, 400], "forward": {"rev-vdW-DF2_zero_point_change_to_the_top_eV": -0.14, "rev-vdW-DF2_prefactor_over_the_top_at_300_°C_per_s": "2.3e+13", "log10_rate_constant_per_s": {"rev-vdW-DF2": [4.2, 5.9, 7.1], "r²SCAN+rVV10": [3.3, 5.2, 6.5], "optB88-vdW": [4.7, 6.3, 7.4], "RPBE": [6.4, 7.7, 8.6], "range": [3.1, 2.5, 2.1], "range_without_RPBE": [1.4, 1.1, 0.9]}}, "backward": {"rev-vdW-DF2_zero_point_change_to_the_top_eV": -0.03, "rev-vdW-DF2_prefactor_over_the_top_at_300_°C_per_s": "1.2e+13", "log10_rate_constant_per_s": {"rev-vdW-DF2": [10.7, 11.1, 11.5], "r²SCAN+rVV10": [9.7, 10.3, 10.8], "optB88-vdW": [11.6, 11.9, 12.1], "RPBE": [11.6, 11.9, 12.1], "range": [1.9, 1.6, 1.3], "range_without_RPBE": [1.9, 1.6, 1.3]}}, "from_the_gas": {"about": "Of an ideal gas that is trapped at every collision, and then either leaves or takes this step, on 15 sites a nm².", "collisions_per_site_and_s_at_10_Pa": [16000.0, 14000.0, 13000.0], "log10_chance_per_collision": {"rev-vdW-DF2": [0.0, 0.0, 0.0], "r²SCAN+rVV10": [0.0, 0.0, -0.1], "optB88-vdW": [0.0, 0.0, -0.1], "RPBE": [-4.3, -4.2, -4.0], "range": [4.3, 4.2, 4.0], "range_without_RPBE": [0.0, 0.0, 0.1]}}}, "in_rev-vdW-DF2": {"apart": {"HCN*": "C to 1 Mo and 1 Si; N to 2 Mo and 1 Si", "CN*": "C to 2 Mo and 1 Si; N to 1 Mo and 1 Si", "H*": "H to 3 Mo"}, "along_the_path": {"before": {"eV_against_the_top_on_the_structures_mesh": 0.0, "parting_C1–H2_Å": 1.34, "bonded": "C to 1 Mo; H to 1 Mo; N to 1 Si"}, "top": {"eV_against_the_top_on_the_structures_mesh": 0.0, "parting_C1–H2_Å": 1.4, "bonded": "C to 1 Mo; H to 1 Mo; N to 1 Si"}, "after": {"eV_against_the_top_on_the_structures_mesh": -0.19, "parting_C1–H2_Å": 2.2, "bonded": "C to 1 Mo; H to 1 Mo; N to 1 Si"}}, "at_the_top": {"bonds_to_the_slab_Å": {"C1–Mo(s)": [1.99], "H2–Mo(s)": [1.83], "N3–Si(s)": [1.84]}, "own_bonds_Å": {"C1–H2": 1.4, "C1–N3": 1.24}, "bader_charge_e": -1.17, "bader_charges_e": {"C1": 0.44, "H2": -0.08, "N3": -1.53}, "work_function_eV": {"clean": 4.7, "with_it": 4.91}, "d_band_centre_of_the_bonded_atoms_when_clean_eV": -0.28, "largest_move_of_a_slab_atom_Å": 0.42, "wavenumbers_cm-1": "311i 148 344 413 433 557 640 1617 1665", "structure_Å": "C1 0.00 0.00 0.91; H2 -0.72 -1.02 1.55; N3 0.63 0.90 1.48; Mo(s) -0.94 -1.32 -0.24; Si(s) 1.38 1.96 0.17"}}, "notes": ["No barrier was sought between the gas and its adsorbed state."], "run_times": ["a search for a fragment's poses with the learned potential PET-MAD (75 atoms): 128 s on 16 vCPUs (Intel Xeon).", "a search for a step's saddles with the learned potential PET-MAD (75 atoms): 551 s on 16 vCPUs (AMD EPYC).", "rev-vdW-DF2 search for a saddle and its ends in our DFT code, with the learned potential PET-MAD choosing the steps, 2 runs (75 atoms): 270 to 794 s each on 16 vCPUs (AMD EPYC).", "rev-vdW-DF2 relaxation of a slab in our DFT code (72 atoms): 31 s on 16 vCPUs (AMD EPYC).", "rev-vdW-DF2 single point on a slab in our DFT code, with a search for lower electronic states, 3 runs (72 to 75 atoms): 19 to 259 s each on 16 vCPUs (AMD EPYC).", "r²SCAN+rVV10 single point on a slab in our DFT code, with a search for lower electronic states, 2 runs (72 to 75 atoms): 95 to 119 s each on 16 vCPUs (AMD EPYC).", "optB88-vdW single point on a slab in our DFT code, with a search for lower electronic states, 2 runs (72 to 75 atoms): 30 to 113 s each on 16 vCPUs (AMD EPYC, Intel Xeon).", "RPBE single point on a slab in our DFT code, with a search for lower electronic states, 2 runs (72 to 75 atoms): 37 to 39 s each on 16 vCPUs (AMD EPYC).", "searches for saddles and their ends with a learned potential, and not DFT (75 atoms): 20 s on one shared H100.", "rev-vdW-DF2 force constants of an adsorbate by finite differences in our DFT code (75 atoms): 678 s on 16 vCPUs (Intel Xeon)."]}